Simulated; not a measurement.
{"step": "WF6* + BH2* → WF5* + BH2F*", "face": "W(110)", "about": "Part of a network of reactions for the thermal atomic layer deposition of W on itself. The slab was cut from the crystal at rev-vdW-DF2's lattice (a = 3.172 Å), and is 6.7 Å thick, with its lowest 50% of atoms held. In rev-vdW-DF2's tests of this slab with Cl, CO and an adatom, a finer k-mesh than the energies' moved an energy of adsorption by up to 0.04 eV (2.1%), a wider cell (where the site was the same) by 0.010 eV (0.5%), and more held layers by 0.02 eV (0.8%), where the percentages are of those energies' mean size.", "method": "Plane-wave PAW DFT in our DFT code. rev-vdW-DF2 made the structures and vibrations, from starts that learned potentials proposed, and r²SCAN+rVV10, optB88-vdW and RPBE are single points on those structures. optB88-vdW is close kin to rev-vdW-DF2, so their agreement shows little, and RPBE has no dispersion, so it binds large fragments too weakly. A star marks what is adsorbed. Each fragment is alone in its cell on a clean face, where a film that grows is crowded and rough. Energies are electronic, with no zero-point energy unless they say so. The slab is W64, with its lowest 32 atoms held, in a cell of 1.14 nm² by 27.5 Å, with a dipole correction. Its k-mesh is 3×3 for structures and 3×3 for energies, which are extrapolated from a Gaussian smearing of 0.2 eV. Each energy had a search for lower electronic states. rev-vdW-DF2's also tested for a magnet, and the other methods have spin only where it found one. Wavenumbers are with the slab held still, so by the reduced mass the stretch of a bond to one of its atoms is too low, by up to about half where that atom is much the lighter. Reactants and products are each at their lowest found, and apart, from runs that aren't among those timed here. For a metal complex that any cycle doses, a whole silane, H2, O2, O3 and N2O, that is only among the forms in which it lands from the gas. Atoms count as bonded within 1.22 times the sum of their covalent radii plus 0.1 Å, and hollows of different stacking aren't told apart.", "search": "The learned potential PET-MAD began 36 scans and 80 guesses with the bonds half made, and refined the lowest. Another learned potential climbed from 32 copies of the lowest tops. DFT tried 3 of the lowest paths, and a lower one may exist. Moves between sites and conformers are taken to be faster than the step. One calculator jumped between all these structures, which is the likely cause of any warning on its trajectory's energy.", "known_errors": ["Against 15 barriers of small molecules on Ru, Rh, Ir and NiAl, derived from measurements (three are those of functionals that match molecular beams, one of them RPBE), the mean absolute error was 0.41 eV (46% of the mean size) in rev-vdW-DF2, 0.50 (55%) in r²SCAN+rVV10, 0.35 (39%) in optB88-vdW and 0.16 (18%) in RPBE. On average rev-vdW-DF2 put the 7 from the gas 0.56 eV (77%) too low, the 5 splittings on the surface 0.29 eV (31%) too low and the 3 recombinations 0.28 eV (22%) too high. In rev-vdW-DF2, 29 differences between them of over 0.2 eV (0.87 on average) were 58% off, and 86% had the right sign. So rev-vdW-DF2 missed our pass mark (0.2 eV and 25%, with differences under 50% off and 85% right in sign). RPBE met it. Trends between faces are barely tested. No measured case had a halogen, a precursor or a large ligand, or was on Mo or a silicide.", "In all 26 whole reactions that were checked against tabulated enthalpies (of metal halides, carbonyls and RuO₄), all four methods put the way from the gaseous precursor to the film too far uphill, by a mean 1.6 to 1.9 eV a molecule (47% to 57% of the mean size). Their spread doesn't show this error, and how it's shared among the steps is unknown.", "A random 162 steps were searched again on PET-MAD alone, about three times as hard and from another seed. In rev-vdW-DF2 its top was over 0.1 eV lower (about 14% of a typical barrier) in 24, and that much higher in 11. Only 10 of the lower ones were converged saddles that lead to the products, and those were at most 0.5 eV lower.", "As a test of the program alone, VASP made r²SCAN+rVV10 single points on the same structures for 1099 steps of smaller fragments without spin. Its barriers differed from our DFT code's by a mean 0.004 eV (0.6% of their mean size), and by at most 0.03."], "outcome": "On the lowest proposed path DFT couldn't converge this step's saddle, so the barrier is only an estimate, which may be too high or too low. The top is no stationary point: DFT relaxed it with its reacting coordinates held where PET-MAD's path was highest, and with springs on any other bond within the adsorbate that was about to part. ", "reaction_energy_eV": {"rev-vdW-DF2": -1.77, "r²SCAN+rVV10": -1.8, "optB88-vdW": -1.64, "RPBE": -1.39, "range": "0.41 eV, 25% of their mean size (0.16 eV without RPBE)", "signs": "agree"}, "in_rev-vdW-DF2": {"apart": {"WF6*": "F to 1 W (×3)", "BH2*": "B to 4 W; H to 1 W (×2)", "WF5*": "W to 4 W; F to 1 W (×4)", "BH2F*": "B to 3 W; H to 1 W (×2)"}, "at_the_top": {"bonds_to_the_slab_Å": {"F2–W(s)": [2.14], "F3–W(s)": [2.25], "F5–W(s)": [2.15], "B8–W(s)": [2.19, 2.22, 2.32], "H9–W(s)": [2.04], "H10–W(s)": [2.02]}, "own_bonds_Å": {"W1–F2": 2.04, "W1–F3": 1.95, "W1–F4": 1.87, "W1–F5": 2.04, "W1–F6": 1.87, "W1–F7": 1.85, "B8–H9": 1.27, "B8–H10": 1.28}, "bader_charge_e": -1.69, "bader_charges_e": {"W1": 2.86, "F2": -0.72, "F3": -0.69, "F4": -0.58, "F5": -0.72, "F6": -0.58, "F7": -0.58, "B8": 0.31}, "work_function_eV": {"clean": 5.02, "with_it": 5.39}, "d_band_centre_of_the_bonded_atoms_when_clean_eV": 0.0, "moment_of_the_cell_μB": 0.86, "largest_move_of_a_slab_atom_Å": 0.1, "wavenumbers_cm-1": "69i 41 45 70 88 112 150 154 179 185 222 237 240 257 312 337 348 404 421 468 527 538 608 614 658 667 718 1097 1983 2086"}}, "notes": ["WF6* is taken as it lands from the gas, with no full bond from its W to the slab. A form with one may be much lower, and may be the one in which it lands on another face.", "Past the top further bonds part, to give WF4* + BH2F* + F*, so the path doesn't end at the equation's products, and any backward rate follows only from detailed balance."], "run_times": ["a search for a fragment's poses with the learned potential PET-MAD (71 atoms): 492 s on 16 vCPUs (AMD EPYC).", "a search for a step's saddles with the learned potential PET-MAD (74 atoms): 2,285 s on 16 vCPUs (Intel Xeon).", "a run of our DFT code that needed more memory (74 atoms): 16,538 s on 16 vCPUs (AMD EPYC).", "rev-vdW-DF2 search for a saddle and its ends in our DFT code, with the learned potential PET-MAD choosing the steps (74 atoms): 10,402 s on 32 vCPUs (AMD EPYC).", "rev-vdW-DF2 relaxation of a slab in our DFT code (64 atoms): 78 s on 16 vCPUs (Intel Xeon).", "rev-vdW-DF2 single point on a slab in our DFT code, with a search for lower electronic states, 3 runs (64 to 74 atoms): 57 to 1,108 s each on 16 vCPUs (AMD EPYC, Intel Xeon).", "r²SCAN+rVV10 single point on a slab in our DFT code, with a search for lower electronic states, 2 runs (64 to 74 atoms): 232 to 1,615 s each on 16 vCPUs (Intel Xeon).", "optB88-vdW single point on a slab in our DFT code, with a search for lower electronic states, 2 runs (64 to 74 atoms): 48 to 1,210 s each on 16 vCPUs (AMD EPYC, Intel Xeon).", "RPBE single point on a slab in our DFT code, with a search for lower electronic states, 2 runs (64 to 74 atoms): 58 to 603 s each on 16 vCPUs (Intel Xeon).", "searches for saddles and their ends with a learned potential, and not DFT (74 atoms): 21 s on one shared H100.", "rev-vdW-DF2 force constants of an adsorbate by finite differences in our DFT code, 2 runs (74 atoms): 1,501 to 2,753 s each on 16 vCPUs (AMD EPYC)."]}